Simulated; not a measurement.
{"formula": "Ca3Au9Al2", "space_group": "Immm", "property": "Mössbauer parameters", "of": {"nucleus": "197Au"}, "method": {"name": "r²SCAN", "program": "dft", "known_error": "Those of linear gold(I) were 11 to 38% too small, and those of square-planar gold(III) up to 1.9 mm/s off, most of all where the measured one is near zero."}, "notes": ["Spin–orbit coupling is left out, which can move the gradients at and beside Au. In our tests it moved some heavy elements' by next to nothing, and Bi's in Bi₂Se₃ by over half.", "The line was fitted to shifts from −1.47 to +2.45 mm/s, so one outside that range may be further off."], "caution": "Some of these results are doubtful; see the notes after them.", "values": {"sites": {"Au1": {"isomer_shift_mm_per_s": null, "quadrupole_splitting_mm_per_s": 1.47, "Vzz_1e21_V_per_m2": 12.9, "asymmetry": 0.69, "Vzz_axis": "along a"}, "Au2": {"isomer_shift_mm_per_s": null, "quadrupole_splitting_mm_per_s": 1.41, "Vzz_1e21_V_per_m2": 13.3, "asymmetry": 0.08, "Vzz_axis": "towards a neighbouring Au"}, "Au3": {"isomer_shift_mm_per_s": null, "quadrupole_splitting_mm_per_s": -2.91, "Vzz_1e21_V_per_m2": -27.4, "asymmetry": 0.03, "Vzz_axis": "towards a neighbouring Au"}}}, "structure": {"cell": {"a": 4.112, "b": 10.798, "c": 12.884}, "sites": [["Ca", "2a", 0, 0, 0], ["Ca", "4i", 0, 0, 0.2996], ["Au", "2d", 0.5, 0, 0.5], ["Au", "8l", 0, 0.2954, 0.1313], ["Au", "8l", 0, 0.3742, 0.3487], ["Al", "4h", 0, 0.201, 0.5]], "relaxed_in": "r²SCAN", "starting_structure": "a calculated one from the Alexandria database"}, "ground_state": {"method": "r²SCAN", "program": "dft", "energy_above_hull_meV_per_atom": 59, "magnetic_order": "none"}, "notes_on_the_results": {"notes": ["The parameters are for atoms at rest. Velocities are for the γ ray of 77.3 keV. The splitting has the sign of eQVzz, for the ground level's tabulated quadrupole moment Q of +547 mb (Stone, IAEA, INDC(NDS)-0833, 2021). A site's number counts its element's sites in the structure's order.", "At Au1 the isomer shift comes out as +2.22 mm/s.", "At Au1, a coarser mesh of k-points changes the quadrupole splitting by 0.12 mm/s.", "At Au2 the isomer shift comes out as +3.74 mm/s.", "At Au3 the isomer shift comes out as +4.08 mm/s.", "By Löwdin's projections in the DFT code, Au1's d orbitals hold 9.67 electrons, and dxy + dx²−y² − (dxz + dyz)/2 − dz² is −0.01, with z along the axis of Vzz; Au2's d orbitals hold 9.70 electrons, and dxy + dx²−y² − (dxz + dyz)/2 − dz² is −0.03, with z along the axis of Vzz; Au3's d orbitals hold 9.70 electrons, and dxy + dx²−y² − (dxz + dyz)/2 − dz² is +0.03, with z along the axis of Vzz. These counts move charge from anions to cations, so they compare only between sites with like neighbours, and to about 0.03 electron. A positive imbalance makes Vzz more positive, but uneven p orbitals, which aren't counted, often outweigh it.", "The isomer shift is against a source in Pt, from the density at the nucleus by a straight line that is fitted to the measured shifts of 12 sites. It misses those by nearly a fifth of their range, so the shift isn't given as a value."]}, "run_times": {"this_property": ["r²SCAN single point with electric field gradients (14 atoms, 648 k-points): 2.1 min on 4 vCPUs (Intel Xeon).", "r²SCAN single point with electric field gradients on a coarser k-mesh as a check (14 atoms, 288 k-points): 40 s on 4 vCPUs (Intel Xeon).", "r²SCAN single point (14 atoms, 288 k-points): 15 s on 16 vCPUs (Intel Xeon).", "Together these used 15 vCPU-minutes."]}}